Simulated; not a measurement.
{"formula": "Ca2Cu4AgGa3", "space_group": "P-4m2", "property": "plasma frequency and Fermi velocity", "method": {"name": "r²SCAN", "program": "The DFT code and BoltzTraP2 26.3.1", "known_error": "In our tests on 28 metals, its plasma frequencies missed the measured ones by 13% in the median and were mostly too high, most of all in the magnets Fe and FeSn, at 1.7 and 2.6 times the measured."}, "notes": ["BoltzTraP2 interpolated the bands from 720 irreducible k-points. The sums over the Fermi surface are at 300 K, without spin–orbit coupling. The plasma frequency is Drude's, unscreened. All electrons are taken to have one mean free path λ, which isn't calculated. Correlations that make electrons heavier are left out."], "structure": {"cell": {"a": 4.18, "c": 10.213}, "sites": [["Ca", "2g", 0, 0.5, 0.2435], ["Cu", "1a", 0, 0, 0], ["Cu", "1b", 0.5, 0.5, 0], ["Cu", "2g", 0, 0.5, 0.6436], ["Ag", "1c", 0.5, 0.5, 0.5], ["Ga", "1d", 0, 0, 0.5], ["Ga", "2g", 0, 0.5, 0.8789]], "relaxed_in": "r²SCAN", "starting_structure": "a calculated one from the Alexandria database"}, "values": {"plasma_frequency_eV": 5.81, "rms_fermi_velocity_1e5_m_per_s": 7.38, "resistivity_times_mean_free_path_1e-16_ohm_m2": 11.3, "lowest_plasma_frequency_eV": 4.85, "highest_plasma_frequency_eV": 6.24, "resistivity_times_mean_free_path_along_best_axis_1e-16_ohm_m2": 9.55, "resistivity_times_mean_free_path_along_worst_axis_1e-16_ohm_m2": 17.5}, "ground_state": {"method": "r²SCAN", "program": "dft", "energy_above_hull_meV_per_atom": 58, "magnetic_order": "none"}, "notes_on_the_results": {"notes": ["The plasma frequency is 6.24 eV in the ab plane and 4.85 along c, with a root mean square of 5.81. On their own k-mesh, these sums have 0.42 states per eV and atom at the Fermi level.", "The resistivity times λ is 9.55 × 10⁻¹⁶ Ω m² in the ab plane and 17.5 along c, with a harmonic mean of 11.3."]}, "run_times": {"this_property": ["r²SCAN single point with band energies (10 atoms, 256 k-points, bands at 50 k-points): 28 s on 4 vCPUs (AMD EPYC).", "r²SCAN single point with band energies, 6 runs (10 atoms, 256 k-points): from 12 s (bands at 288 k-points) to 32 s (bands at 720 k-points) on 16 vCPUs (AMD EPYC), summing to 2.4 min.", "BoltzTraP2, band interpolation and Boltzmann transport, 4 runs (10 atoms, 8 bands): from 7 s (50 irreducible k-points) to 14 s (720 irreducible k-points) on 4 vCPUs, summing to 42 s.", "Together these used 43 vCPU-minutes."]}}